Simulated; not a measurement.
{"formula": "La6AsS5", "space_group": "C2/m", "property": "electric field gradients and quadrupole couplings", "method": {"name": "r²SCAN+rVV10", "program": "dft", "known_error": "In our tests on 74 crystals, 83 quadrupole couplings of various elements lay typically 10% from the measured ones, and within 25% four times in five, though small ones can be far off."}, "caution": "Some of these results are doubtful; see the notes after them.", "values": {"sites": null}, "structure": {"cell": {"a": 7.251, "b": 12.559, "c": 7.252, "beta": 109.5}, "sites": [["La", "4i", 0.252, 0, 0.7479], ["La", "8j", 0.2478, 0.332, 0.7473], ["As", "2a", 0, 0, 0], ["S", "2d", 0, 0.5, 0.5], ["S", "4g", 0, 0.333, 0], ["S", "4h", 0, 0.165, 0.5]], "relaxed_in": "r²SCAN+rVV10", "starting_structure": "a calculated one from the Alexandria database"}, "ground_state": {"method": "r²SCAN+rVV10", "program": "dft", "energy_above_hull_meV_per_atom": 1, "magnetic_order": "none"}, "notes_on_the_results": {"notes": ["The gradients are for atoms at rest. Vzz is the tensor's principal value of largest size, in 10²¹ V/m², and η its asymmetry. C_Q is the size of eQVzz/h, for ⁷⁵As, which has spin 3/2 and Q = +311 mb (Stone, IAEA, INDC(NDS)-0833, 2021). A site's number counts its element's sites in the structure's order. None is given as a value, since a gradient at As didn't settle.", "The gradient at As didn't settle, since its Vzz of about −0.04 changes by 0.07 on a coarser mesh of k-points.", "Vzz at other sites: La1 −4.10, La2 −4.02, S1 +0.47, S2 +0.34, S3 +0.28.", "At another element's site that isn't called unsure, a coarser mesh of k-points may change the gradient by up to a quarter, or by 0.04 × 10²¹ V/m² where it is small."]}, "run_times": {"this_property": ["r²SCAN+rVV10 single point with electric field gradients, 2 runs (12 atoms): 16 s (288 k-points) and 26 s (600 k-points) on 16 vCPUs (AMD EPYC)."]}}